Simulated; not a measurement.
{"formula": "YVO4", "space_group": "I4_1/amd", "property": "an insulator's optical gap, which is its quasiparticle gap less the exciton's binding", "method": {"name": "G₀W₀ with the Bethe–Salpeter equation, starting from the crystal as relaxed in r²SCAN", "program": "dft", "as_run": ["Optical gap by G₀W₀ and the Bethe–Salpeter equation, in the DFT code, from r²SCAN's states on its structure from r²SCAN. Spin–orbit coupling, phonons and the ions' screening are left out."], "by_quantity": ["optical gap: G₀W₀ and the Bethe–Salpeter equation, for the lowest exciton, which may be dark or indirect"], "in_general": "The lowest singlet exciton's binding energy is taken off G₀W₀'s gap from r²SCAN. Spin–orbit coupling, phonons and the ions' screening are left out. The result missed 45 measured optical gaps above 3 eV by 0.4 eV on average, against HSE06's 0.8. It averaged 0.3 eV too low above 5 eV. Those tests extrapolated the basis, where this calculation takes the DFT code's correction for it, and their errors needn't hold where compact d or f levels form a band edge. The DFT code calculates the quasiparticle levels and solves the equation. Our own scripts extrapolate both in k-points, apply the DFT code's correction for the incomplete basis, subtract the binding from the gap, and use the Wannier–Mott formula for an exciton that is too wide.", "caveats": ["No parameter was fitted to measurement, but r²SCAN is G₀W₀'s usual start here because it came nearest to measured gaps in tests, which may have included this crystal."]}, "notes": ["Optical gap by G₀W₀ and the Bethe–Salpeter equation, in the DFT code, from r²SCAN's states on its structure from r²SCAN. Spin–orbit coupling, phonons and the ions' screening are left out."], "caution": "Some of these results are doubtful; see the notes after them.", "values": {"optical_gap_by_G₀W₀_and_the_Bethe–Salpeter_equation_in_eV": 3.94, "energy_of_the_lowest_direct_exciton_by_G₀W₀_and_the_Bethe–Salpeter_equation_in_eV": 3.94, "excess_of_the_least_direct_gap_over_the_band_gap_by_G₀W₀_before_the_exciton_in_eV": 0, "binding_energy_of_the_exciton_that_the_optical_gap_counts_in_eV": 1.03, "band_gap_by_G₀W₀_before_the_exciton_in_eV": 4.97, "is_found_to_have_a_dark_or_weak_lowest_exciton_with_no_bright_line_within_0.4_eV_(counted_as_no_if_its_brightness_isn't_calculated)": false}, "structure": {"origin_choice": 2, "cell": {"a": 7.129, "c": 6.284}, "sites": [["Y", "4a", 0, 0.75, 0.125], ["V", "4b", 0, 0.25, 0.375], ["O", "16h", 0, 0.066, 0.2014]], "relaxed_in": "r²SCAN", "starting_structure": "a measured one from the Crystallography Open Database"}, "notes_on_the_results": {"notes": ["Band gap by G₀W₀: 4.97 eV, direct, at Γ. Other k-points, in another valley or along a flat band, lie so near an edge in energy that whether the gap is direct is too close to tell. Taken at face value, the valence band is 0.01 eV lower at a point near k = (0, 0, 0.25) than at Γ. Here k is in the reciprocal axes of the conventional cell.", "On r²SCAN's bands, all moved by one shift, the equation binds the lowest singlet exciton by 1.27 eV below the least direct gap, with an electronic permittivity of 3.70 in the random-phase approximation, after numerical corrections to the 1.26 and 1.26 eV that meshes of 64 and 125 k-points give. On G₀W₀'s own levels, by a run on a coarse mesh, that becomes 1.03 eV.", "The lowest singlet is dark, with an oscillator strength under 0.0001 per nm³. It sets the optical gap all the same, since it can still absorb a little, by itself or with a phonon. The first bright line lies about 306 meV above it.", "Optical gap: 3.94 eV, with a numerical error of about 0.26 eV. That error's share from the basis isn't measured for this crystal, but is taken as 40% of G₀W₀'s correction for it, and at least 0.25 eV.", "The compact d levels of V converge very slowly with the basis in GW, so where they form a band edge, the gap rests on the DFT code's correction for that basis, and may be off by a few tenths of an eV. But its accuracy isn't established for V, where the error may be larger."], "on_the_method": {"caveats": ["The compact d levels of V converge very slowly with the basis in GW, so where they form a band edge, the gap rests on the DFT code's correction for that basis, and may be off by a few tenths of an eV. But its accuracy isn't established for V, where the error may be larger."], "uncertainty_of_the_calculation": {"optical gap": "0.26 eV"}}}, "run_times": {"this_calculation": ["G₀W₀@r²SCAN quasiparticle energies with their ground state (12 atoms, 32 k-points, 411 bands, 100 eV screening cutoff): 3.0 min on 4 vCPUs (AMD EPYC).", "G₀W₀@r²SCAN quasiparticle energies with their ground state (12 atoms, 4×4×4 k-mesh, 411 bands, 100 eV screening cutoff): 2.9 min on 16 vCPUs (AMD EPYC).", "G₀W₀@r²SCAN quasiparticle energies without the basis correction, with their ground state (12 atoms, 4×4×4 k-mesh, 411 bands, 100 eV screening cutoff): 42 s on 4 vCPUs (Intel Xeon).", "G₀W₀@r²SCAN quasiparticle energies with the basis correction, with their ground state (12 atoms, 4×4×4 k-mesh, 300 bands, 100 eV screening cutoff): 43 s on 4 vCPUs (Intel Xeon).", "r²SCAN single point with band energies, 3 runs (12 atoms): from 4 s (4×4×4 k-mesh, bands at 10 k-points) to 10 s (256 k-points, bands at 13 k-points) on 4 vCPUs (AMD EPYC), summing to 22 s.", "r²SCAN DFPT permittivity and Born charges with their ground state (12 atoms, 72 k-points): 22 s on 16 vCPUs (AMD EPYC).", "BSE@r²SCAN singlet and triplet excitons with their ground state and RPA screening, 5 runs (12 atoms): from 10 s (32 k-points, 20 valence and 10 conduction bands, 128 empty bands in the screening, 50 eV screening cutoff) to 63 s (5×5×5 k-mesh, 20 valence and 10 conduction bands, 128 empty bands in the screening, 50 eV screening cutoff) on 16 vCPUs, summing to 2.3 min.", "BSE@G₀W₀@r²SCAN singlet exciton with its quasiparticle energies and ground state (12 atoms, 4×4×4 k-mesh, 20 valence and 10 conduction bands, 363 empty bands in the screening, 100 eV screening cutoff): 7.3 min on 16 vCPUs (AMD EPYC).", "Together these used 3.8 vCPU-hours."]}}